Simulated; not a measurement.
{"series": "Core levels after adsorption of ethyl compounds, EtX, on bare bixbyite In₂O₃(111)", "what_changes": "the head group X", "about": "These values are gathered from the members' own records, and the series may have further members that aren't given here. A pair of members is compared in the methods that have both. The methods disagree on it if two put it in opposite orders, each by more than any stated margin, and it's otherwise too close to tell if one is within that margin. Signs are counted likewise. A percentage is null where the mean size is within the margin. Agreement between methods doesn't show that they're right.", "quantities": [{"quantity": "shift of the named atom's line from the free molecule's, in eV", "methods_and_checks": ["Plane-wave PAW DFT in VASP 6.6.1, as the difference of total energies with and without a core hole, corrected on a surface for the hole's periodic images. Each functional takes the same structure, which r²SCAN+rVV10 in our DFT code relaxed, mostly from a learned potential's proposal. Each element's binding energies are tied to one measured line, so the functionals' agreement on their size shows little, and it's their changes between members that test them. The runs have a frozen core, and on our test molecules r²SCAN's 2p shifts of Al, Si, P and S were on average 6 to 7% larger than all-electron PySCF's, by up to 0.6 eV, and some metals' were off by as large a share or more. A small shift whose initial- and final-state parts nearly cancel can be off by a larger one. A member with unlike atoms of an element gives the sort that its note names. Unless the quantity names an element, that atom can be of another element from one member to the next, as the one that binds comes first. Outside metals each face has its own zero, its vacuum level, so a change of binding energy between faces includes that of their potentials, and spectra wouldn't show it as it stands. Members can differ in their site and coverage, and their own records have the known errors."], "members": [{"member": "EtOH", "note": "1s of O in EtOH, bonded to H and C, and to In of the surface; counted from free EtOH's O bonded to H and C", "r²SCAN": -0.71, "HSE06": -0.72, "PBEsol": -0.78}, {"member": "EtSH", "note": "2p3/2 of S in EtSH, bonded to H and C, and to In of the surface; counted from free EtSH's S bonded to H and C; its sort is unchecked against measurements", "r²SCAN": -0.23, "HSE06": -0.18, "PBEsol": -0.33}], "agreement": {"margin": 0.1, "all methods": {"on_each_member's_sign": {"agree": 2, "disagree": 0}, "on_each_pair's_order": {"agree": 1, "disagree": 0}}, "HSE06 against r²SCAN": {"on_each_member's_sign": {"agree": 2, "disagree": 0}, "on_each_pair's_order": {"agree": 1, "disagree": 0}, "mean_difference": 0.02, "mean_absolute_difference_as_percent_of_the_mean_size": 6.4, "mean_absolute_difference_in_changes_between_members_as_percent_of_their_mean_size": 12.5}, "PBEsol against r²SCAN": {"on_each_member's_sign": {"agree": 2, "disagree": 0}, "on_each_pair's_order": {"agree": 1, "disagree": 0}, "mean_difference": -0.085, "mean_absolute_difference_as_percent_of_the_mean_size": 18.1, "mean_absolute_difference_in_changes_between_members_as_percent_of_their_mean_size": 6.2}}}, {"quantity": "C 1s binding energy from the clean face's vacuum level, in eV", "methods_and_checks": ["Plane-wave PAW DFT in VASP 6.6.1, as the difference of total energies with and without a core hole, corrected on a surface for the hole's periodic images. Each functional takes the same structure, which r²SCAN+rVV10 in our DFT code relaxed, mostly from a learned potential's proposal. Each element's binding energies are tied to one measured line, so the functionals' agreement on their size shows little, and it's their changes between members that test them. The runs have a frozen core, and on our test molecules r²SCAN's 2p shifts of Al, Si, P and S were on average 6 to 7% larger than all-electron PySCF's, by up to 0.6 eV, and some metals' were off by as large a share or more. A small shift whose initial- and final-state parts nearly cancel can be off by a larger one. A member with unlike atoms of an element gives the sort that its note names. Unless the quantity names an element, that atom can be of another element from one member to the next, as the one that binds comes first. Outside metals each face has its own zero, its vacuum level, so a change of binding energy between faces includes that of their potentials, and spectra wouldn't show it as it stands. Members can differ in their site and coverage, and their own records have the known errors."], "members": [{"member": "EtOH", "note": "1s of C in EtOH, bonded to 2 H, O and C", "r²SCAN": 292.1, "HSE06": 292.15, "PBEsol": 292.02}, {"member": "EtSH", "note": "1s of C in EtSH, bonded to 2 H, C and S; its sort is unchecked against measurements", "r²SCAN": 291.27, "HSE06": 291.33, "PBEsol": 291.19}], "agreement": {"margin": 0.1, "all methods": {"on_each_member's_sign": {"agree": 2, "disagree": 0}, "on_each_pair's_order": {"agree": 1, "disagree": 0}}, "HSE06 against r²SCAN": {"on_each_member's_sign": {"agree": 2, "disagree": 0}, "on_each_pair's_order": {"agree": 1, "disagree": 0}, "mean_difference": 0.055, "mean_absolute_difference_as_percent_of_the_mean_size": 0.0, "mean_absolute_difference_in_changes_between_members_as_percent_of_their_mean_size": 1.2}, "PBEsol against r²SCAN": {"on_each_member's_sign": {"agree": 2, "disagree": 0}, "on_each_pair's_order": {"agree": 1, "disagree": 0}, "mean_difference": -0.08, "mean_absolute_difference_as_percent_of_the_mean_size": 0.0, "mean_absolute_difference_in_changes_between_members_as_percent_of_their_mean_size": 0.0}}}, {"quantity": "shift from the substrate's own line, of a surface atom that the species has changed, in eV", "methods_and_checks": ["Plane-wave PAW DFT in VASP 6.6.1, as the difference of total energies with and without a core hole, corrected on a surface for the hole's periodic images. Each functional takes the same structure, which r²SCAN+rVV10 in our DFT code relaxed, mostly from a learned potential's proposal. Each element's binding energies are tied to one measured line, so the functionals' agreement on their size shows little, and it's their changes between members that test them. The runs have a frozen core, and on our test molecules r²SCAN's 2p shifts of Al, Si, P and S were on average 6 to 7% larger than all-electron PySCF's, by up to 0.6 eV, and some metals' were off by as large a share or more. A small shift whose initial- and final-state parts nearly cancel can be off by a larger one. A member with unlike atoms of an element gives the sort that its note names. Unless the quantity names an element, that atom can be of another element from one member to the next, as the one that binds comes first. Outside metals each face has its own zero, its vacuum level, so a change of binding energy between faces includes that of their potentials, and spectra wouldn't show it as it stands. Members can differ in their site and coverage, and their own records have the known errors."], "members": [{"member": "EtOH", "note": "3d5/2 of surface In bonded to 5 O, and to O of the species", "r²SCAN": -0.08, "HSE06": -0.08, "PBEsol": -0.05}, {"member": "EtSH", "note": "3d5/2 of surface In bonded to 5 O, and to S of the species; its sort is unchecked against measurements", "r²SCAN": 0.23, "HSE06": 0.24, "PBEsol": 0.22}], "agreement": {"margin": 0.1, "all methods": {"on_each_member's_sign": {"agree": 1, "disagree": 0, "too_close_to_tell": 1}, "on_each_pair's_order": {"agree": 1, "disagree": 0}}, "HSE06 against r²SCAN": {"on_each_member's_sign": {"agree": 1, "disagree": 0, "too_close_to_tell": 1}, "on_each_pair's_order": {"agree": 1, "disagree": 0}, "mean_difference": 0.005, "mean_absolute_difference_as_percent_of_the_mean_size": 3.2, "mean_absolute_difference_in_changes_between_members_as_percent_of_their_mean_size": 3.2}, "PBEsol against r²SCAN": {"on_each_member's_sign": {"agree": 1, "disagree": 0, "too_close_to_tell": 1}, "on_each_pair's_order": {"agree": 1, "disagree": 0}, "mean_difference": 0.01, "mean_absolute_difference_as_percent_of_the_mean_size": 12.9, "mean_absolute_difference_in_changes_between_members_as_percent_of_their_mean_size": 12.9}}}]}